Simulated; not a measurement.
{"fragment": "Sc(MeCp)3", "formula": "ScC18H21", "covered_by": "CH3*, 14 in the cell, or 6.9 a nm²", "abbreviations": {"MeCp": "methylcyclopentadienyl, C6H7"}, "face": "Al₃Sc(111)", "about": "Part of a network of reactions for the thermal atomic layer deposition of Al3Sc on itself. The slab was cut from the crystal at rev-vdW-DF2's lattice (a = 4.094 Å), and is 7.3 Å thick, with its lowest 50% of atoms held and Al and Sc outermost. In rev-vdW-DF2 it had the lowest surface energy of 9 endings of 5 low-index faces that aren't polar, each in its smallest cell, at chemical potentials midway between those of the film's equilibria with its two neighbouring solids. In rev-vdW-DF2's tests of this slab with Cl, CO and an adatom, a finer k-mesh than the energies' moved an energy of adsorption by up to 0.03 eV (2.3%), a wider cell (where the site was the same) by 0.04 eV (2.8%), and more held layers by 0.11 eV (7.6%), where the percentages are of those energies' mean size.", "method": "Plane-wave PAW DFT in our DFT code. rev-vdW-DF2 made the structures and vibrations, from starts that learned potentials proposed, and r²SCAN+rVV10, optB88-vdW and RPBE are single points on those structures. optB88-vdW is close kin to rev-vdW-DF2, so their agreement shows little. RPBE has no dispersion, so it binds large fragments too weakly, to the slab and to each other. A star marks what is adsorbed. Energies are electronic, with no zero-point energy unless they say so. PET-MAD ran with D3 dispersion. The slab is Al84Sc28, with its lowest 56 atoms held, in a cell of 2.03 nm² by 30 Å, with a dipole correction. Its k-mesh is 2×2 shifted for structures and 2×2 shifted for energies, which are extrapolated from a Gaussian smearing of 0.2 eV. Each energy had a search for lower electronic states. rev-vdW-DF2's also tested for a magnet, and the other methods have spin only where it found one. In a bond or a structure the slab's atoms are marked (s) and the layer's (l), and z is from the slab's highest atom under the layer alone. Atoms count as bonded within 1.22 times the sum of their covalent radii plus 0.1 Å, and hollows of different stacking aren't told apart. Wavenumbers are with the slab held still, so by the reduced mass the stretch of a bond to one of its atoms is too low, by up to about half where that atom is much the lighter. The layer is held still too, so the stretch of a heavy atom's bond to one of its light atoms can be several times too low. The layer's copies are spectators, and whatever the equation names is added to them. Every structure has that same count, which stay whole on the slab but are arranged anew, and its energy is taken against the layer alone, as its own search arranged it, which needn't be the lowest way. What is added can squeeze the spectators into the rest of a small cell, which can cost more than on a wide face at this coverage. Only a metal atom that is added, bare or in a complex, may bond to spectators, and not if one of its ligands is their like. Any other bond to one counts as another species, and so as another step. Whether such a layer would form, or last at a process's temperature, isn't tested here.", "the_layer_alone_in_rev-vdW-DF2": {"copies_by_their_bonds": {"C to 1 Al and 1 Sc": 14}}, "known_errors": ["Against 9 binding energies of H, O and small molecules on Ru, Rh and Ir, derived from measurements, the mean absolute error was 0.33 eV (29% of the mean size) in rev-vdW-DF2, 0.49 (43%) in r²SCAN+rVV10, 0.33 (29%) in optB88-vdW and 0.29 (25%) in RPBE. In rev-vdW-DF2, all of them were too strong. RPBE's error is mostly that of NH₃ and two alkanes, which it binds too weakly or not at all. In rev-vdW-DF2, 7 differences between them of over 0.2 eV (0.61 on average) were 25% off, and 100% had the right sign. So rev-vdW-DF2 missed our pass mark (0.2 eV and 25%, with differences under 50% off and 85% right in sign). Trends between faces are barely tested. No measured case had a halogen, a precursor or a large ligand, or was on Mo or a compound.", "In all 26 whole reactions that were checked against tabulated enthalpies (of metal halides, carbonyls and RuO₄), all four methods put the way from the gaseous precursor to the film too far uphill, by a mean 1.6 to 1.9 eV a molecule (47% to 57% of the mean size). Their spread doesn't show this error, and how it's shared among the steps is unknown.", "That check is of clean faces. Among spectators only two values were checked, water's binding among O on Ru and CO's barrier to burning among O on Rh (with 0.44 of a layer, against the measured 0.5), and the mean absolute error was 0.18 eV (20% of the mean size) in rev-vdW-DF2, 0.33 (37%) in r²SCAN+rVV10, 0.18 (21%) in optB88-vdW and 0.27 (30%) in RPBE. These are too few for a pass.", "A lower arrangement may exist. A fragment that is no step's reactant has seldom had such a start.", "Of 161 random states and tops on covered faces, a search twice as long from another seed found one lower by over 0.1 eV for 29 (18%), by 1.12 eV at most, and only a higher one for 25. It found one for 1 of the 2 that had none.", "In 14 random cases with no spin in the narrower cells, VASP's r²SCAN+rVV10 gave the saddles' heights over their two ends within 0.008 eV of this program's on average (1.0% of their mean size), and 0.04 eV at worst."], "search": "The learned potential PET-MAD relaxed 56 starts, and then 64 changes to the lowest. The starts brought the free molecule down onto the layer or into a hole in it, or took its poses from the clean face, so a lower form may lie behind a barrier. Some were set aside, as it broke up (1 start). Another learned potential relaxed the lowest again. DFT relaxed 4 of the proposed structures.", "reaction": "Sc(MeCp)3(g) → Sc(MeCp)3*", "its_energy_eV": {"covered": {"rev-vdW-DF2": -0.58, "r²SCAN+rVV10": -0.63, "optB88-vdW": -0.81, "RPBE": 0.39, "range": "1.20 eV, 199% of their mean size (0.23 eV without RPBE)", "signs": "differ, but only by RPBE's"}, "clean": {"rev-vdW-DF2": -1.63, "r²SCAN+rVV10": -1.64, "optB88-vdW": -1.71, "RPBE": -0.14}}, "rise_from_the_clean_face_eV": {"rev-vdW-DF2": 1.05, "r²SCAN+rVV10": 1.01, "optB88-vdW": 0.9, "RPBE": 0.53, "range": "0.52 eV, 60% of their mean size (0.15 eV without RPBE)", "signs": "agree"}, "in_rev-vdW-DF2": {"bonded": "it lies clear of the slab", "bonded_on_the_clean_face": "C to 1 Sc (×5)", "bonds_to_the_slab_Å": "none, and the nearest contact is 4.22 Å", "own_bonds_Å": {"Sc1–C6": 2.62, "C2–C6": 1.5, "Sc1–C7": 2.68, "C6–C7": 1.42, "Sc1–C9": 2.59, "C7–C9": 1.41, "Sc1–C11": 2.5, "C9–C11": 1.42, "Sc1–C13": 2.52, "C6–C13": 1.42, "C11–C13": 1.42, "Sc1–C19": 2.59, "C15–C19": 1.5, "Sc1–C20": 2.56, "C19–C20": 1.42, "Sc1–C22": 2.55, "C20–C22": 1.42, "Sc1–C24": 2.6, "C22–C24": 1.41, "Sc1–C26": 2.56, "C19–C26": 1.43, "C24–C26": 1.41, "Sc1–C32": 2.63, "C28–C32": 1.5, "Sc1–C33": 2.69, "C32–C33": 1.42, "Sc1–C35": 2.58, "C33–C35": 1.41, "Sc1–C37": 2.5, "C35–C37": 1.42, "Sc1–C39": 2.52, "C32–C39": 1.42, "C37–C39": 1.42}, "bader_charge_e": -0.01, "bader_charges_e": {"Sc1": 1.7, "C2": 0.04, "C6": -0.12, "C7": -0.1, "C9": -0.16, "C11": -0.16, "C13": -0.15, "C15": 0.04, "C19": -0.11, "C20": -0.14, "C22": -0.17, "C24": -0.1, "C26": -0.17, "C28": 0.04, "C32": -0.12, "C33": -0.1, "C35": -0.16, "C37": -0.17, "C39": -0.17}, "work_function_eV": {"the_layer_alone": 3.52, "with_it": 3.44}, "wavenumbers_cm-1": "14 28 33 34 37 45 63 75 92 98 102 108 121 135 141 151 156 170 201 233 241 253 274 305 316 320 323 327 333 339 594 598 600 603 607 610 625 627 633 754 759 766 770 776 778 821 836 842 842 844 845 870 875 883 924 928 930 961 964 965 1010 1011 1012 1030 1033 1035 1046 1047 1053 1060 1063 1066 1225 1227 1232 1238 1242 1244 1348 1350 1354 1363 1366 1367 1379 1383 1390 1404 1408 1409 1431 1432 1434 1450 1454 1455 1483 1485 1487 2920 2928 2935 2974 2974 2983 3001 3004 3019 3108 3113 3115 3118 3130 3135 3137 3139 3147 3148 3156 3157", "to_the_nearest_spectators_Å": ["H38–H(l) 2.19", "H38–H(l) 2.27", "H40–H(l) 2.39"], "structure_Å": "Sc1 0.00 0.00 6.81; C2 0.00 3.50 5.81; H3 0.80 3.74 6.52; H4 0.46 3.23 4.85; H5 -0.58 4.43 5.63; C6 -0.89 2.41 6.34; C7 -1.77 1.60 5.58; H8 -1.86 1.60 4.50; C9 -2.46 0.73 6.47; H10 -3.19 -0.02 6.18; C11 -2.05 1.05 7.79; H12 -2.44 0.59 8.70; C13 -1.09 2.08 7.71; H14 -0.59 2.57 8.54; C15 3.53 -0.55 7.66; H16 3.80 0.43 7.25; H17 3.70 -1.30 6.88; H18 4.23 -0.76 8.48; C19 2.12 -0.58 8.18; C20 1.25 -1.69 8.28; H21 1.45 -2.69 7.89; C22 0.09 -1.30 9.00; H23 -0.75 -1.94 9.25; C24 0.26 0.05 9.39; H25 -0.45 0.64 9.96; C26 1.47 0.51 8.84; H27 1.90 1.51 8.97; C28 -0.62 -3.32 5.41; H29 -0.23 -3.80 6.31; H30 -0.47 -4.03 4.57; H31 -1.70 -3.19 5.52; C32 0.07 -2.02 5.13; C33 1.44 -1.72 5.32; H34 2.16 -2.40 5.77; C35 1.69 -0.40 4.89; H36 2.64 0.12 4.92; C37 0.48 0.12 4.36; H38 0.35 1.10 3.93; C39 -0.52 -0.88 4.51; H40 -1.56 -0.80 4.20; H(l) -0.59 1.80 2.08; H(l) 1.93 1.48 2.34; H(l) -1.96 0.21 2.08"}, "notes": ["Sc(MeCp)3* is bound differently on the clean face (C to 1 Sc (×5)), so the two faces' values are of unlike states."], "run_times": ["a search for a fragment's layers with the learned potential PET-MAD (224 atoms): 5,656 s on 16 vCPUs (AMD EPYC).", "anneals by molecular dynamics, and relaxations with a learned potential, and not DFT (168 atoms): 98 s on one shared H100.", "relaxations with a learned potential, and not DFT, 2 runs (168 to 208 atoms): 2 s each on one shared H100.", "rev-vdW-DF2 relaxation of a slab in our DFT code, 8 runs (168 to 208 atoms): 112 to 1,474 s each on 16 vCPUs (AMD EPYC, Intel Xeon).", "rev-vdW-DF2 single point on a slab in our DFT code, with a search for lower electronic states, 4 runs (168 to 208 atoms): 53 to 630 s each on 16 vCPUs (AMD EPYC, Intel Xeon).", "a search for a fragment's poses with the learned potential PET-MAD (152 atoms): 3,182 s on 16 vCPUs (AMD EPYC).", "a search for a fragment's poses among spectators with the learned potential PET-MAD (208 atoms): 1,564 s on 16 vCPUs (AMD EPYC).", "r²SCAN+rVV10 single point on a slab in our DFT code, with a search for lower electronic states, 2 runs (168 to 208 atoms): 235 to 419 s each on 16 vCPUs (Intel Xeon).", "optB88-vdW single point on a slab in our DFT code, with a search for lower electronic states, 2 runs (168 to 208 atoms): 75 to 177 s each on 16 vCPUs (Intel Xeon).", "RPBE single point on a slab in our DFT code, with a search for lower electronic states, 2 runs (168 to 208 atoms): 68 to 95 s each on 16 vCPUs (AMD EPYC, Intel Xeon).", "rev-vdW-DF2 force constants of an adsorbate by finite differences in our DFT code, 7 runs (208 atoms): 1,001 to 4,068 s each on 16 vCPUs (AMD EPYC, Intel Xeon)."]}